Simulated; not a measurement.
{"formula": "InGa2Te3", "space_group": "C2/m", "property": "point defect", "of": {"defect": "O on Te's site", "site": ["Te", "4i", 0.4665, 0, 0.6842]}, "method": {"name": "HSE06 supercell at one k-point, with the atoms held where r²SCAN+rVV10 left them after a search in PBEsol, and corrected for its size", "program": "VASP 6.6.1, with our DFT code for the band gap and the permittivities, and pydefect 0.10.1 for the correction"}, "notes": ["Charges from +2 to −2 were calculated, in a supercell of 48 atoms whose images lie 10.9 Å apart. There, at one mean-value k-point, away from Γ, VASP relaxed 19 defect structures with PBEsol, and then, with r²SCAN+rVV10, the best at each charge that the defect held. A relaxation stops, often at its first step in the second functional, once it is predicted to gain under 4 meV more in the first or 8 meV in the second, and that gain is counted. One that runs out of steps may have up to 50 meV left. The size correction (after Kumagai and Oba) uses a static permittivity of 8.2 to 12.7 by axis. Of three sites it is on the one that is lowest at a charge of 0, by 0.03 and 0.07 eV in PBEsol. Its other charges were started only there, and on another site its levels may differ.", "An electron that might trap itself beside it wasn't sought. Only the nearest neighbours are listed, so longer bonds may be left out.", "The remaining notes are on the crystal's structure and ground state.", "The gap in r²SCAN+rVV10 is typically 20 to 30% too narrow, by our tests."], "caution": "Some of these results are doubtful; see the notes after them.", "values": {"host_band_gap_eV": 1.61, "stable_charges": [0, -2], "further_charges_may_be_stable": true, "transition_levels": [{"charges": "0/-2", "above_valence_band_eV": 1.54, "below_conduction_band_eV": 0.07}]}, "structure": {"cell": {"a": 17.896, "b": 4.152, "c": 10.808, "beta": 105.94}, "sites": [["In", "4i", 0.1398, 0, 0.4216], ["Ga", "4i", 0.243, 0, 0.2928], ["Ga", "4i", 0.4387, 0, 0.9159], ["Te", "4i", 0.1509, 0, 0.0534], ["Te", "4i", 0.1604, 0, 0.6903], ["Te", "4i", 0.4665, 0, 0.6842]], "relaxed_in": "r²SCAN+rVV10", "starting_structure": "a calculated one, made by putting other elements into a structure from the Materials Project or the Crystallography Open Database and relaxing it with the learned potential PET-OMat"}, "ground_state": {"method": "r²SCAN+rVV10", "program": "our DFT code", "energy_above_hull_meV_per_atom": 18, "magnetic_order": "none"}, "notes_on_the_results": {"notes": ["VASP then ran HSE06 on three of the defect's structures and on the perfect cell, with the atoms held. Those are the states that were stable in r²SCAN or might become so, and the hybrid hasn't tested any other charge. The valence-band top is the perfect cell's highest level, moved by r²SCAN's step from its k-point to the true top, and the gap of 1.6 eV is HSE06's by our DFT code. These values leave out spin–orbit coupling, which narrows the ground state's gap by 0.06 eV.", "As the Fermi level rises through the gap, the defect's charge goes from 0 to −2. (0/−2) lies 1.54 eV above the valence-band top and 0.07 eV below the conduction-band bottom. It takes more than one electron at once, but there the charge −1 lies 0.03 eV higher, so near that a negative U isn't shown. No positive state was found to be stable in the gap.", "Counting from the valence-band top, the study from r²SCAN+rVV10's energies, in the same gap, has (0/−2) at 1.40 eV.", "At a charge of 0, it has 1 Ga at 1.91 Å and 2 In at 2.21 Å, where Te had 1 Ga at 2.68 Å and 2 In at 2.84 Å, and lies 1.0 Å off the site. At a charge of −2, it has 1 Ga at 1.85 Å and 2 In at 2.25 Å, where Te had 1 Ga at 2.68 Å and 2 In at 2.84 Å, and lies 1.0 Å off the site.", "That near the conduction-band bottom, and at so high a charge, (0/−2) may not lie in the gap at all, given the error of the correction for the cell's size."], "on_the_method": {"known_error": "This sort of defect wasn't checked systematically, but donors' levels deeper than 0.1 eV were 0.3 eV from measured ones on average, and anion vacancies' 0.5 eV."}}, "run_times": {"this_property": ["Our DFT code, r²SCAN single point, 2 runs (12 atoms): 10 s (24 k-points) and 35 s (120 k-points) on 4 vCPUs (Intel Xeon).", "Our DFT code, r²SCAN single point with band energies, 4 runs (12 atoms, 24 k-points): from 15 s (bands at 12 k-points) to 30 s (bands at 41 k-points) on 4 vCPUs (Intel Xeon), summing to 86 s.", "Our DFT code, HSE06 single point with band energies (12 atoms, 60 k-points, bands at 6 k-points): 4.6 min on 32 vCPUs (Intel Xeon).", "Our DFT code, r²SCAN single point with band energies (12 atoms, 60 k-points, bands at 4 k-points): 15 s on 4 vCPUs (Intel Xeon 6975P-C).", "Our DFT code, r²SCAN DFPT Γ-point phonons, permittivity and Born charges with their ground state (12 atoms, 60 k-points, further k-points of its own for the field's response): 2.4 min on 16 vCPUs (AMD EPYC).", "pydefect, finite-size charge corrections, 19 runs: 2 to 3 s each on 4 vCPUs, summing to 39 s.", "Its runs, timed or not, include those on the perfect crystal, and the semilocal search for the defect's structures."]}}